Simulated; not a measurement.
{"formula": "MgGeSb2", "space_group": "I-42d", "property": "point defect", "of": {"defect": "Mn on Mg's site"}, "method": {"name": "r²SCAN+rVV10 supercell at one k-point, searched from several starting structures in PBEsol, corrected for its size, and set against HSE06's band edges", "program": "VASP 6.6.1, with our DFT code for the band edges and the permittivity, and pydefect 0.10.1 for the correction", "known_error": "Twenty-nine levels of Ti to Cu, nearly all in tetrahedral semiconductors, were 0.2 eV from measured ones on average, but both in gaps of over 3.5 eV were 0.8 too high; formation energies were 0.5 eV off for Schottky and Frenkel pairs, nearly all in halides, and a like calculation of neutral oxygen vacancies was 0.8 eV off."}, "notes": ["Charges from +3 to −3 were calculated, in a supercell of 48 atoms whose images lie 11.8 Å apart. There, at one mean-value k-point, away from Γ, VASP relaxed 40 defect structures with PBEsol, and then, with r²SCAN+rVV10, the best at each charge that the defect held. A relaxation stops, often at its first step in the second functional, once it is predicted to gain under 4 meV more in the first or 8 meV in the second, and that gain is counted. One that runs out of steps may have up to 50 meV left. The size correction (after Kumagai and Oba) uses a static permittivity of 14.1 to 14.9 by axis.", "Where Mn has a partly filled d or f shell, its levels are less sure, since r²SCAN misplaces such a shell.", "The remaining notes are on the crystal's structure and ground state.", "Without spin–orbit coupling, a narrow gap in r²SCAN+rVV10 of a compound of Sb, Te, Hg or Tl can be too wide as well as too narrow.", "With spin–orbit coupling a gap in r²SCAN+rVV10 is usually too narrow, so it needn't be nearer the real one than the gap without."], "caution": "Some of these results are doubtful; see the notes after them.", "structure": {"cell": {"a": 6.41, "c": 12.089}, "sites": [["Mg", "4a", 0, 0, 0], ["Ge", "4b", 0, 0, 0.5], ["Sb", "8d", 0.2717, 0.25, 0.125]], "relaxed_in": "r²SCAN+rVV10", "starting_structure": "a calculated one from the Alexandria database"}, "values": {"host_band_gap_eV": 1.0, "stable_charges": [0], "transition_levels": [], "formation_energy_with_fermi_level_at_valence_band_top_eV": {"+2": 1.19, "+1": 0.72, "0": 0.4, "-1": 1.47, "-2": 2.9}, "formation_energy_with_fermi_level_in_mid_gap_eV": 0.4, "growth_for_these_energies": {"favours_the_defect": "most", "chemical_potentials_from_elements_at_0_K_eV": {"Mn": -0.48, "Mg": -0.82}, "in_equilibrium_with": ["the phases into which the crystal would decompose, in its place", "elemental Sb", "solid Mg₃Sb₂ from the Materials Project", "solid MnSb from the Materials Project"]}, "unpaired_electrons": {"0": 5}}, "ground_state": {"method": "r²SCAN+rVV10", "program": "our DFT code", "energy_above_hull_meV_per_atom": 94, "magnetic_order": "none"}, "notes_on_the_results": {"notes": ["Aligned by the mean electrostatic potential, HSE06's valence-band top lies 0.16 eV below r²SCAN+rVV10's, and its conduction-band bottom 0.10 eV above r²SCAN+rVV10's, whose gap is 0.73 eV with the supercell's settings. These values leave out spin–orbit coupling, which narrows the ground state's gap by 0.16 eV. Unless it is said below, a deep level stays put while those edges move, so its depth changes by that edge's shift.", "The defect is neutral at every Fermi level, with no level in the gap. No positive state was found to be stable in the gap (though the crossing (+1/0) lies only 0.32 eV inside the valence band). No negative state was found to be stable in the gap (though the crossing (0/−1) lies only 0.08 eV inside the conduction band).", "At a charge of 0, with five unpaired electrons and 94% of the atoms' spin on one Mn, it has 4 Sb at 2.72 Å, where Mg had 4 Sb at 2.81 Å.", "These energies put the crystal 94 meV per atom above its competing phases of other formulas, so it is taken as level with them, which narrows the chemical potentials' range or fixes them.", "With the Fermi level at the valence-band top, the formation energy is 3.75 eV at a charge of +3 and 4.63 eV at −3. By these runs those charges are never stable, and in a larger cell the defect may not keep them.", "Elemental Mn is taken as antiferromagnetic, body-centred cubic δ-Mn. That came out below α-Mn, the real form at room temperature, in the collinear magnetic orders that we calculated. No growth is in equilibrium with so unstable a crystal. Its own atoms' chemical potentials are on average 0.09 eV higher than those that are used, and one element's may be many times that, which would shift the formation energies, but not the levels.", "At a charge of +2, +1 and −2, where it isn't stable, the last carriers may be the band's own, which only so small a cell holds near the defect. Only the nearest neighbours are listed, so longer bonds may be left out."]}, "run_times": {"this_property": ["Our DFT code, r²SCAN single point, 2 runs (8 atoms): 8 s (36 k-points) and 11 s (147 k-points) on 4 vCPUs (AMD EPYC).", "Our DFT code, r²SCAN single point with band energies, 2 runs (8 atoms, 5×5×5 k-mesh): 9 s (bands at 7 k-points) and 21 s (bands at 61 k-points) on 4 vCPUs (AMD EPYC).", "Our DFT code, HSE06 single point with band energies (8 atoms, 75 k-points, bands at 3 k-points): 64 s on 16 vCPUs (AMD EPYC).", "Our DFT code, r²SCAN single point with band energies (8 atoms, 75 k-points, bands at 4 k-points): 7 s on 4 vCPUs (AMD EPYC).", "Our DFT code, r²SCAN DFPT Γ-point phonons, permittivity and Born charges with their ground state (8 atoms, 147 k-points, further k-points of its own for the field's response): 59 s on 16 vCPUs (AMD EPYC).", "pydefect, finite-size charge corrections, 43 runs: 2 to 4 s each on 4 vCPUs (AMD EPYC), summing to 1.9 min.", "Its runs, timed or not, include those on the perfect crystal, and any on an element, but not those behind its hull of competing phases."]}}